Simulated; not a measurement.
{"material": "Au₃Cu on 3C-SiC(001)", "family": "contacts to silicon carbide", "design": {"semiconductor": "3C-SiC", "face": "(001)", "contact": "Au3Cu"}, "name": "Au₃Cu on 3C-SiC(001)", "semiconductor": "3C-SiC", "semiconductor_face": "(001)", "contact": "Au3Cu", "contact_structure": "relaxed from COD 1510492", "contact_space_group": "Pm-3m", "spin": "none, so any magnetic order is left out", "terminating_element": null, "segregated_element": null, "method": "Periodic cells of alternating semiconductor and contact, each with two interfaces and its own orientation of the contact, which takes the strain. The learned potential PET-MAD chose each cell's endings and arrangement. Our DFT code then relaxed all but the semiconductor's middle in r²SCAN (PAW, 480 eV). A barrier joins r²SCAN's Fermi level to the bulk's HSE06 band edges through the electrostatic potential in that middle, with spin–orbit coupling in the valence edge. It and the interface energy are means of the cell's two interfaces. The interface energy is against the bulk semiconductor and the strained contact, whose strain energy is the learned potential's, at the chemical potentials given, which are in the middle of any range that is left free, and against the pure element for any added atoms. That with no reservoir has each cell at the potentials that favour it least, of those that the two crystals allow. A relaxation has settled once its forces are under 0.12 eV/Å and the next step promises under 0.03 eV, or once they are under 0.35 eV/Å and two steps have gained under 0.03 eV.", "check_against_measurements": {"summary": "This method failed its comparison with measurements on such contacts. Against 8 published barriers of cleanly laid or reacted contacts on bare 6H-SiC, it was 0.39 eV off (root mean square), and 0.18 eV too high on average. Seven more, on oxygen-covered 3C-SiC, were 0.71 eV too low. Over all 15, the difference between two contacts was 0.51 eV off, which is worse than the 0.41 eV of predicting none, and had the right sign in only 12 of 23 pairs that differ by 0.2 eV or more. Most compounds, and interface energies, are unchecked. The calculated gaps are 0.11 to 0.14 eV under the measured ones in Hara's thesis (Kyoto University). So these values are this method's, and aren't known to be a real contact's.", "properties": {}}, "notes": ["with one cell, the barrier is that of the arrangement found, and another search could give a different one", "every interface is clean and at 0 K; the search lets the outer 3 to 4 Å of each crystal mix, which for a reactive metal can take up most or all of the contact, as that may be only 11 Å thick", "the search is short and can miss the lowest arrangement, and the barriers have no image lowering or band bending", "the k-mesh is shifted to leave out the zone's centre, so states at a band's very edge aren't sampled; a negative barrier means that the Fermi level lies in the band, and its size is rough", "VASP supplied the band edges' small steps from the k-mesh to the true extrema, and the spin–orbit shift"], "electron_barrier_eV": 0.26, "hole_barrier_eV": 1.97, "hse06_band_gap_eV": 2.22, "interface_energy_J_per_m2": 0.96, "interface_energy_with_no_reservoir_J_per_m2": 1.27, "values_are": "means over the cells", "cells_without_a_result": 0, "barrier_standard_error_eV": 0.27, "barrier_standard_error_is": "from the 0.27 eV by which such a contact's cells usually scatter", "chemical_potentials_against_the_elements_eV": {"Si": -0.36, "C": -0.36, "Au": -0.01, "Cu": -0.05}, "cells": [{"contact_face": "(100)", "contact_strains_percent": [-2.9, -2.9], "area_angstrom2": 75.8, "formula": "C80Au51Cu15Si88", "electron_barrier_eV": 0.26, "hole_barrier_eV": 1.97, "interface_energy_J_per_m2": 0.96, "k_mesh": [4, 4, 1], "largest_force_eV_per_angstrom": 0.086, "relaxation_settled": true, "thickest_mixed_layer_angstrom": 0.0, "contact_atoms": 66, "contact_atoms_over_3.6_angstrom_from_the_semiconductors": 50, "structure_from_the_learned_potential": {"lattice_angstrom": [[6.157, 6.157, 0.0], [-6.157, 6.157, 0.0], [-0.926, 1.512, 38.505]], "species": ["Cu", "Cu", "Cu", "Cu", "Au", "Au", "Au", "Cu", "Au", "Au", "Au", "Au", "Au", "Au", "Au", "Au", "Au", "Au", "Si", "Si", "Si", "Si", "Si", "Si", "Si", "Si", "C", "C", "C", "C", "C", "C", "C", "C", "Si", "Si", "Si", "Si", "Si", "Si", "Si", "Si", "C", "C", "C", "C", "C", "C", "C", "C", "Si", "Si", "Si", "Si", "Si", "Si", "Si", "Si", "C", "C", "C", "C", "C", "C", "C", "C", "Si", "Si", "Si", "Si", "Si", "Si", "Si", "Si", "C", "C", "C", "C", "C", "C", "C", "C", "Si", "Si", "Si", "Si", "Si", "Si", "Si", "Si", "C", "C", "C", "C", "C", "C", "C", "C", "Si", "Si", "Si", "Si", "Si", "Si", "Si", "Si", "C", "C", "C", "C", "C", "C", "C", "C", "Si", "Si", "Si", "Si", "Si", "Si", "Si", "Si", "C", "C", "C", "C", "C", "C", "C", "C", "Si", "Si", "Si", "Si", "Si", "Si", "Si", "Si", "C", "C", "C", "C", "C", "C", "C", "C", "Si", "Si", "Si", "Si", "Si", "Si", "Si", "Si", "C", "C", "C", "C", "C", "C", "C", "C", "Si", "Si", "Si", "Si", "Si", "Si", "Si", "Si", "C", "C", "C", "C", "C", "C", "C", "C", "Si", "Si", "Si", "Si", "Si", "Si", "Si", "Si", "Au", "Au", "Au", "Au", "Au", "Au", "Au", "Au", "Au", "Au", "Au", "Au", "Au", "Cu", "Cu", "Cu", "Cu", "Cu", "Au", "Au", "Au", "Au", "Au", "Au", "Au", "Au", "Au", "Au", "Cu", "Au", "Cu", "Au", "Cu", "Au", "Cu", "Au", "Cu", "Au", "Au", "Au", "Au", "Au", "Au", "Au", "Au", "Au", "Au", "Au"], "cartesian_positions_angstrom": [[-0.462, 0.833, -14.655], [0.86, 4.662, -14.626], [-2.931, 5.92, -14.568], [1.891, 8.272, -14.522], [-0.564, 6.981, -14.511], [3.264, 5.941, -14.496], [0.97, 10.76, -14.483], [-1.665, 9.558, -14.362], [1.836, 2.181, -14.395], [-1.614, 3.342, -14.29], [3.105, 7.698, -12.267], [-3.152, 4.589, -12.265], [3.036, 4.514, -12.241], [-0.012, 1.631, -12.217], [-0.002, 4.635, -12.199], [-2.913, 7.651, -12.228], [-0.151, 10.775, -12.119], [0.118, 7.764, -12.115], [-4.579, 7.704, -10.405], [-1.582, 4.622, -10.382], [-4.624, 4.631, -10.368], [4.584, 7.7, -10.359], [1.563, 4.625, -10.354], [1.626, 7.716, -10.323], [-1.508, 7.698, -10.326], [4.526, 4.61, -10.31], [-4.618, 6.173, -9.291], [-1.545, 3.088, -9.279], [1.54, 3.075, -9.282], [-1.538, 6.151, -9.268], [1.548, 6.162, -9.263], [4.605, 6.166, -9.26], [1.549, 9.259, -9.257], [-1.547, 9.23, -9.239], [-0.001, 3.079, -8.185], [0.001, 0.007, -8.183], [-3.082, 6.162, -8.176], [0.003, 6.155, -8.174], [-3.073, 3.092, -8.163], [0.004, 9.241, -8.166], [3.068, 3.075, -8.16], [3.077, 6.164, -8.155], [-0.003, 1.543, -7.095], [0.002, 4.616, -7.093], [0.002, 10.783, -7.091], [-0.001, 7.697, -7.089], [-3.077, 4.628, -7.085], [-3.085, 7.695, -7.084], [3.076, 7.706, -7.082], [3.076, 4.619, -7.082], [-1.537, 4.62, -5.99], [-1.541, 7.696, -5.99], [-1.538, 10.777, -5.989], [-1.539, 1.542, -5.99], [1.534, 1.539, -5.989], [-4.618, 4.622, -5.989], [1.537, 7.699, -5.987], [1.537, 4.617, -5.987], [-1.539, 3.08, -4.905], [-1.538, 6.158, -4.904], [-4.619, 6.158, -4.903], [1.538, 3.078, -4.904], [1.538, 6.158, -4.904], [1.538, 9.238, -4.904], [-1.539, 9.237, -4.905], [4.618, 6.159, -4.905], [0.0, 0.0, -3.81], [0.0, 3.079, -3.81], [-3.079, 3.079, -3.81], [-3.079, 6.157, -3.81], [3.079, 3.079, -3.81], [3.079, 6.157, -3.81], [0.0, 6.157, -3.81], [0.0, 9.236, -3.81], [0.0, 1.539, -2.721], [0.0, 4.618, -2.721], [-3.079, 4.618, -2.721], [-3.079, 7.696, -2.721], [3.079, 4.618, -2.721], [3.079, 7.696, -2.721], [0.0, 7.696, -2.721], [0.0, 10.775, -2.721], [1.539, 10.775, -1.633], [1.539, 1.539, -1.633], [4.618, 7.696, -1.633], [-1.539, 4.618, -1.633], [-1.539, 7.696, -1.633], [4.618, 4.618, -1.633], [1.539, 4.618, -1.633], [1.539, 7.696, -1.633], [-4.618, 6.157, -0.544], [1.539, 3.079, -0.544], [-1.539, 3.079, -0.544], [-1.539, 6.157, -0.544], [-1.539, 9.236, -0.544], [4.618, 6.157, -0.544], [1.539, 6.157, -0.544], [1.539, 9.236, -0.544], [-3.079, 3.079, 0.544], [-3.079, 6.157, 0.544], [0.0, 0.0, 0.544], [0.0, 3.079, 0.544], [0.0, 6.157, 0.544], [0.0, 9.236, 0.544], [3.079, 3.079, 0.544], [3.079, 6.157, 0.544], [-3.079, 4.618, 1.633], [-3.079, 7.696, 1.633], [0.0, 1.539, 1.633], [0.0, 4.618, 1.633], [0.0, 7.696, 1.633], [0.0, 10.775, 1.633], [3.079, 4.618, 1.633], [3.079, 7.696, 1.633], [4.618, 7.696, 2.721], [-1.539, 4.618, 2.721], [-4.618, 4.618, 2.721], [1.539, 1.539, 2.721], [1.539, 4.618, 2.721], [1.539, 7.696, 2.721], [-1.539, 7.696, 2.721], [4.618, 4.618, 2.721], [-1.539, 3.079, 3.81], [-1.539, 6.157, 3.81], [-4.618, 6.157, 3.81], [1.539, 3.079, 3.81], [1.539, 6.157, 3.81], [1.539, 9.236, 3.81], [-1.539, 9.236, 3.81], [4.618, 6.157, 3.81], [0.0, -0.003, 4.897], [0.0, 3.076, 4.895], [-3.078, 3.076, 4.896], [-3.078, 6.154, 4.897], [3.079, 3.076, 4.896], [3.079, 6.154, 4.897], [0.0, 6.154, 4.896], [0.0, 9.234, 4.895], [0.0, 7.695, 5.988], [0.001, 4.613, 5.99], [-3.077, 4.614, 5.991], [-3.077, 7.694, 5.99], [3.078, 4.613, 5.991], [3.077, 7.695, 5.99], [0.0, 10.771, 5.991], [-0.001, 1.538, 5.99], [1.54, 1.538, 7.072], [-4.616, 4.612, 7.074], [-1.541, 1.537, 7.073], [-1.536, 7.692, 7.074], [-1.539, 10.768, 7.075], [1.538, 4.614, 7.075], [1.537, 7.697, 7.074], [-1.537, 4.61, 7.076], [4.612, 6.154, 8.165], [-4.611, 6.154, 8.165], [1.533, 6.158, 8.168], [-1.53, 6.15, 8.168], [1.535, 3.075, 8.176], [-1.533, 9.228, 8.177], [1.543, 9.234, 8.181], [-1.542, 3.071, 8.18], [0.001, -0.004, 9.235], [-3.066, 6.146, 9.244], [3.069, 6.16, 9.246], [-3.078, 9.228, 9.253], [0.002, 6.153, 9.262], [-0.004, 3.071, 9.265], [0.007, 9.231, 9.267], [3.079, 9.231, 9.274], [3.062, 4.621, 10.331], [-3.06, 7.68, 10.337], [0.002, 10.784, 10.343], [0.001, 1.521, 10.346], [-0.012, 4.612, 10.364], [-3.072, 4.62, 10.364], [0.016, 7.691, 10.372], [3.071, 7.687, 10.368], [4.604, 4.713, 11.392], [-4.6, 7.577, 11.401], [-1.528, 7.696, 11.438], [1.533, 4.591, 11.429], [4.623, 7.647, 11.433], [-4.62, 4.668, 11.436], [-1.542, 4.667, 11.475], [1.546, 7.638, 11.491], [-1.544, 9.371, 13.184], [1.581, 2.927, 13.188], [-1.564, 3.06, 13.269], [1.616, 9.258, 13.277], [4.537, 6.181, 13.338], [1.506, 6.002, 13.342], [-1.539, 6.262, 13.348], [-4.581, 6.117, 13.371], [-2.658, 4.765, 15.394], [2.345, 7.5, 15.444], [1.051, 3.82, 15.589], [6.044, 6.116, 15.585], [-1.4, 8.392, 15.597], [3.582, 4.838, 15.506], [-3.896, 7.441, 15.574], [-0.117, 6.132, 15.648], [0.988, 9.839, 15.734], [-1.319, 2.376, 15.742], [0.468, 7.963, 17.729], [1.712, 5.539, 17.697], [-0.779, 4.29, 17.7], [0.475, 1.827, 17.72], [4.157, 6.728, 17.66], [-0.792, 10.416, 17.688], [2.919, 3.049, 17.672], [-2.021, 6.709, 17.72], [-4.457, 5.506, 17.672], [2.928, 9.203, 17.676], [-0.154, 6.137, 19.802], [2.346, 7.356, 19.802], [-1.37, 2.426, 19.792], [1.087, 3.694, 19.803], [3.54, 4.898, 19.804], [5.995, 6.1, 19.788], [-3.858, 7.356, 19.791], [-1.415, 8.601, 19.804], [1.07, 9.811, 19.794], [-2.624, 4.869, 19.796], [0.456, 7.977, 21.857], [1.71, 5.514, 21.941], [-0.774, 4.287, 21.908], [0.469, 1.816, 21.854], [4.177, 6.714, 21.922], [-0.778, 10.428, 21.936], [2.9, 3.067, 21.924], [-2.019, 6.721, 21.891], [-4.441, 5.488, 21.891], [2.932, 9.212, 21.911]]}, "structure_relaxed_in_r2scan": {"lattice_angstrom": [[6.157, 6.157, 0.0], [-6.157, 6.157, 0.0], [-0.921, 1.501, 38.489]], "species": ["Cu", "Cu", "Cu", "Cu", "Au", "Au", "Au", "Cu", "Au", "Au", "Au", "Au", "Au", "Au", "Au", "Au", "Au", "Au", "Si", "Si", "Si", "Si", "Si", "Si", "Si", "Si", "C", "C", "C", "C", "C", "C", "C", "C", "Si", "Si", "Si", "Si", "Si", "Si", "Si", "Si", "C", "C", "C", "C", "C", "C", "C", "C", "Si", "Si", "Si", "Si", "Si", "Si", "Si", "Si", "C", "C", "C", "C", "C", "C", "C", "C", "Si", "Si", "Si", "Si", "Si", "Si", "Si", "Si", "C", "C", "C", "C", "C", "C", "C", "C", "Si", "Si", "Si", "Si", "Si", "Si", "Si", "Si", "C", "C", "C", "C", "C", "C", "C", "C", "Si", "Si", "Si", "Si", "Si", "Si", "Si", "Si", "C", "C", "C", "C", "C", "C", "C", "C", "Si", "Si", "Si", "Si", "Si", "Si", "Si", "Si", "C", "C", "C", "C", "C", "C", "C", "C", "Si", "Si", "Si", "Si", "Si", "Si", "Si", "Si", "C", "C", "C", "C", "C", "C", "C", "C", "Si", "Si", "Si", "Si", "Si", "Si", "Si", "Si", "C", "C", "C", "C", "C", "C", "C", "C", "Si", "Si", "Si", "Si", "Si", "Si", "Si", "Si", "C", "C", "C", "C", "C", "C", "C", "C", "Si", "Si", "Si", "Si", "Si", "Si", "Si", "Si", "Au", "Au", "Au", "Au", "Au", "Au", "Au", "Au", "Au", "Au", "Au", "Au", "Au", "Cu", "Cu", "Cu", "Cu", "Cu", "Au", "Au", "Au", "Au", "Au", "Au", "Au", "Au", "Au", "Au", "Cu", "Au", "Cu", "Au", "Cu", "Au", "Cu", "Au", "Cu", "Au", "Au", "Au", "Au", "Au", "Au", "Au", "Au", "Au", "Au", "Au"], "cartesian_positions_angstrom": [[-0.489, 0.844, -14.607], [0.854, 4.698, -14.585], [-2.939, 5.926, -14.524], [1.85, 8.261, -14.45], [-0.609, 7.031, -14.496], [3.251, 5.938, -14.465], [0.974, 10.78, -14.462], [-1.638, 9.606, -14.273], [1.811, 2.196, -14.37], [-1.6, 3.362, -14.251], [3.102, 7.687, -12.232], [-3.156, 4.58, -12.236], [3.044, 4.527, -12.198], [0.014, 1.614, -12.191], [-0.017, 4.624, -12.18], [-2.937, 7.645, -12.2], [-0.134, 10.764, -12.1], [0.113, 7.756, -12.101], [-4.576, 7.699, -10.383], [-1.584, 4.615, -10.369], [-4.632, 4.628, -10.354], [4.617, 7.689, -10.359], [1.535, 4.622, -10.353], [1.609, 7.714, -10.32], [-1.499, 7.69, -10.324], [4.548, 4.6, -10.304], [-4.614, 6.169, -9.278], [-1.544, 3.076, -9.273], [1.542, 3.075, -9.274], [-1.538, 6.145, -9.262], [1.551, 6.16, -9.26], [4.606, 6.158, -9.257], [1.552, 9.252, -9.25], [-1.546, 9.223, -9.234], [-0.001, 3.075, -8.189], [0.001, 0.002, -8.185], [-3.079, 6.159, -8.178], [0.004, 6.152, -8.179], [-3.072, 3.087, -8.167], [0.005, 9.236, -8.169], [3.07, 3.072, -8.164], [3.078, 6.16, -8.161], [-0.004, 1.539, -7.088], [0.005, 4.613, -7.087], [0.004, 10.779, -7.084], [0.0, 7.693, -7.082], [-3.074, 4.624, -7.078], [-3.085, 7.692, -7.076], [3.076, 7.701, -7.076], [3.078, 4.616, -7.077], [-1.535, 4.619, -5.992], [-1.54, 7.696, -5.991], [-1.537, 10.775, -5.991], [-1.54, 1.54, -5.991], [1.534, 1.537, -5.991], [-4.616, 4.62, -5.99], [1.537, 7.696, -5.988], [1.538, 4.616, -5.989], [-1.538, 3.08, -4.9], [-1.538, 6.157, -4.9], [-4.619, 6.157, -4.898], [1.539, 3.077, -4.899], [1.539, 6.156, -4.898], [1.539, 9.237, -4.899], [-1.538, 9.236, -4.9], [4.618, 6.157, -4.9], [0.0, 0.0, -3.81], [0.0, 3.079, -3.81], [-3.079, 3.079, -3.81], [-3.079, 6.157, -3.81], [3.079, 3.079, -3.81], [3.079, 6.157, -3.81], [0.0, 6.157, -3.81], [0.0, 9.236, -3.81], [0.0, 1.539, -2.721], [0.0, 4.618, -2.721], [-3.079, 4.618, -2.721], [-3.079, 7.696, -2.721], [3.079, 4.618, -2.721], [3.079, 7.696, -2.721], [0.0, 7.696, -2.721], [0.0, 10.775, -2.721], [1.539, 10.775, -1.633], [1.539, 1.539, -1.633], [4.618, 7.696, -1.633], [-1.539, 4.618, -1.633], [-1.539, 7.696, -1.633], [4.618, 4.618, -1.633], [1.539, 4.618, -1.633], [1.539, 7.696, -1.633], [-4.618, 6.157, -0.544], [1.539, 3.079, -0.544], [-1.539, 3.079, -0.544], [-1.539, 6.157, -0.544], [-1.539, 9.236, -0.544], [4.618, 6.157, -0.544], [1.539, 6.157, -0.544], [1.539, 9.236, -0.544], [-3.079, 3.079, 0.544], [-3.079, 6.157, 0.544], [0.0, 0.0, 0.544], [0.0, 3.079, 0.544], [0.0, 6.157, 0.544], [0.0, 9.236, 0.544], [3.079, 3.079, 0.544], [3.079, 6.157, 0.544], [-3.079, 4.618, 1.633], [-3.079, 7.696, 1.633], [0.0, 1.539, 1.633], [0.0, 4.618, 1.633], [0.0, 7.696, 1.633], [0.0, 10.775, 1.633], [3.079, 4.618, 1.633], [3.079, 7.696, 1.633], [4.618, 7.696, 2.721], [-1.539, 4.618, 2.721], [-4.618, 4.618, 2.721], [1.539, 1.539, 2.721], [1.539, 4.618, 2.721], [1.539, 7.696, 2.721], [-1.539, 7.696, 2.721], [4.618, 4.618, 2.721], [-1.539, 3.079, 3.81], [-1.539, 6.157, 3.81], [-4.618, 6.157, 3.81], [1.539, 3.079, 3.81], [1.539, 6.157, 3.81], [1.539, 9.236, 3.81], [-1.539, 9.236, 3.81], [4.618, 6.157, 3.81], [-0.0, -0.001, 4.902], [0.0, 3.077, 4.901], [-3.079, 3.078, 4.901], [-3.078, 6.155, 4.902], [3.078, 3.078, 4.902], [3.078, 6.156, 4.903], [-0.0, 6.156, 4.902], [-0.0, 9.236, 4.901], [-0.001, 7.697, 5.989], [-0.0, 4.614, 5.99], [-3.077, 4.615, 5.992], [-3.077, 7.696, 5.99], [3.078, 4.615, 5.992], [3.076, 7.697, 5.99], [-0.0, 10.773, 5.991], [-0.001, 1.538, 5.99], [1.539, 1.54, 7.079], [-4.617, 4.615, 7.081], [-1.542, 1.538, 7.08], [-1.538, 7.693, 7.081], [-1.539, 10.77, 7.081], [1.538, 4.617, 7.082], [1.536, 7.699, 7.081], [-1.537, 4.611, 7.083], [4.615, 6.154, 8.166], [-4.615, 6.157, 8.164], [1.535, 6.161, 8.167], [-1.534, 6.15, 8.168], [1.535, 3.078, 8.173], [-1.536, 9.23, 8.175], [1.54, 9.236, 8.178], [-1.543, 3.071, 8.179], [0.001, -0.003, 9.249], [-3.071, 6.147, 9.254], [3.071, 6.162, 9.254], [-3.08, 9.23, 9.259], [0.001, 6.155, 9.267], [-0.005, 3.074, 9.272], [0.004, 9.232, 9.274], [3.076, 9.233, 9.28], [3.061, 4.624, 10.328], [-3.061, 7.68, 10.334], [-0.002, 10.785, 10.347], [0.003, 1.523, 10.348], [-0.014, 4.617, 10.357], [-3.082, 4.621, 10.362], [0.014, 7.69, 10.364], [3.078, 7.689, 10.364], [4.597, 4.681, 11.395], [-4.599, 7.619, 11.404], [-1.528, 7.716, 11.434], [1.529, 4.582, 11.424], [4.624, 7.697, 11.443], [-4.626, 4.62, 11.446], [-1.545, 4.66, 11.461], [1.544, 7.646, 11.473], [-1.562, 9.359, 13.184], [1.58, 2.948, 13.185], [-1.559, 3.093, 13.265], [1.598, 9.226, 13.27], [4.557, 6.178, 13.294], [1.506, 6.024, 13.315], [-1.546, 6.253, 13.318], [-4.594, 6.126, 13.325], [-2.655, 4.746, 15.365], [2.346, 7.512, 15.431], [1.092, 3.856, 15.575], [6.047, 6.129, 15.561], [-1.388, 8.38, 15.586], [3.638, 4.792, 15.422], [-3.919, 7.487, 15.494], [-0.118, 6.133, 15.609], [0.993, 9.858, 15.694], [-1.298, 2.37, 15.705], [0.464, 7.968, 17.738], [1.72, 5.554, 17.693], [-0.773, 4.289, 17.675], [0.481, 1.83, 17.719], [4.164, 6.729, 17.644], [-0.789, 10.417, 17.674], [2.919, 3.052, 17.661], [-2.021, 6.704, 17.706], [-4.454, 5.51, 17.655], [2.928, 9.202, 17.668], [-0.154, 6.136, 19.804], [2.362, 7.36, 19.804], [-1.369, 2.423, 19.786], [1.08, 3.715, 19.793], [3.537, 4.892, 19.799], [5.997, 6.093, 19.783], [-3.852, 7.357, 19.786], [-1.428, 8.597, 19.798], [1.066, 9.819, 19.794], [-2.63, 4.862, 19.788], [0.452, 7.98, 21.853], [1.707, 5.521, 21.946], [-0.78, 4.292, 21.902], [0.465, 1.818, 21.847], [4.178, 6.713, 21.924], [-0.78, 10.428, 21.932], [2.884, 3.073, 21.912], [-2.021, 6.726, 21.891], [-4.441, 5.488, 21.89], [2.927, 9.213, 21.924]]}}], "notes_on_the_results": {"notes": ["the search could add or remove atoms at the chemical potentials given, as if from a reservoir, and the interface energy includes what that gained; had the two crystals been their only source, with pure elements left over, the same cells would give 1.27 J/m², or less if those elements reacted in turn"]}, "run_times": ["structure search with the learned potential PET-MAD (234 atoms): 1,025 s on 16 vCPUs (Intel Xeon).", "r²SCAN relaxation in our DFT code (234 atoms): 226 s on 16 vCPUs (AMD EPYC).", "r²SCAN single point in our DFT code (234 atoms): 2,148 s on 16 vCPUs (Intel Xeon)."]}